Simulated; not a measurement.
{"formula": "CsTcHBr6", "space_group": "P-1", "property": "band gap", "method": {"name": "HSE06, without phonons or spin–orbit coupling", "program": "dft", "known_error": "In our one test on a magnet of a 4d or 5d metal HSE06's gap was about 2 eV wider than the measured one, and in 44 magnetic insulators of 3d metals it missed by 0.7 eV on average."}, "notes": ["Whether the gap is direct is judged in the zone of the magnetic cell, which is twice as large as the crystal's primitive cell and folds its bands.", "The remaining notes are on the crystal's structure and ground state.", "r²SCAN+rVV10 can choose the wrong magnetic order, or give one to a crystal that really has none."], "values": {"band_gap_eV": 2.46, "gap_type": "indirect", "least_direct_gap_eV": 2.52}, "structure": {"cell": {"a": 6.43, "b": 6.419, "c": 6.687, "alpha": 77.95, "beta": 77.98, "gamma": 94.67}, "sites": [["Cs", "1a", 0, 0, 0], ["Tc", "1h", 0.5, 0.5, 0.5], ["H", "1g", 0, 0.5, 0.5], ["Br", "2i", 0.159, 0.3121, 0.4377], ["Br", "2i", 0.2862, 0.5648, 0.8325], ["Br", "2i", 0.4293, 0.8491, 0.2972]], "relaxed_in": "r²SCAN+rVV10", "starting_structure": "a calculated one from the Alexandria database"}, "ground_state": {"method": "r²SCAN+rVV10", "program": "dft", "energy_above_hull_meV_per_atom": 35, "band_gap_eV": 1.55, "magnetic_order": "antiferromagnetic"}, "run_times": {"this_property": ["HSE06 single point with band energies (18 atoms, 18 k-points, bands at 7 k-points, spin-polarised): 32 s on 32 vCPUs (AMD EPYC)."]}}